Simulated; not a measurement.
{"material": "amorphous SiO₂/largely crystalline HfO₂ with an oxide layer of 75% Ca and 25% Na", "family": "dipole layers between amorphous silica and largely crystalline hafnia", "design": {"dopant": "Ca", "codopant": "Na", "share": 25}, "added_cations_1e14_per_cm2": {"Ca": 5.44, "Na": 1.81}, "method": "Learned potentials made this structure. NEP89 quenched the two films, and PET-MAD relaxed them, and then, with every mass set to 25 u, melted the middle of the stack at 5000 K, held it at 3200 K for 4.5 ps, cooled it to 1400 K in 9 ps and then to 100 K, and relaxed it. r²SCAN at 500 eV (PAW, Γ point, dipole correction) then relaxed it for up to 12 steps, towards 0.12 eV/Å. Atoms tagged 0 stayed where the potentials put them, and those tagged 2 moved as one body. The undoped stacks' and crystalline oxides' values were calculated beforehand in the DFT code, with the same PAW files. A threshold shift is the vacuum step of a blank, which is the same stack with a layer of HfO₂, less this stack's.", "check_against_measurements": "This method missed its check: for six elements, differences between mean shifts were 0.32 V off, where 0.25 was allowed and predicting no change gives 0.44. That supports a large change's direction, and not its size. The other quantities are unchecked. No measured shift was compared for Ca. No measured shift was compared for Na.", "limits": "There is no silicon channel, gate metal or fixed charge, and the layer was put at the interface by hand. The potentials have no explicit long-range electrostatics. PET-MAD's energies favour large dipoles more than r²SCAN's do, so it probably exaggerates differences between layers. The slab's free faces can set its gap. The melt's height is fixed by an assumed volume for each oxide, which the added thickness mostly repeats.", "note": "This is one small glass. Its step scatters from glass to glass by 0.6 to 1.2 V, depending on the layer, so only the mean of many is a prediction. A state's shares are as the DFT code divides it among the atoms, and another division would give other shares.", "zero_of_the_shifts": "The blank only adds HfO₂ to HfO₂, which should shift nothing, yet its vacuum step lies 0.26 ± 0.05 V from that of the stack with no layer, for an unknown cause. So the zero of these shifts is unsure by about that much, and those from the blank were mostly more negative than the measured ones.", "threshold_shift_of_all_cells_V": {"mean": -1.138, "standard_error": 0.086, "cells": 128, "mean_from_the_stack_with_no_layer": -0.874}, "r2SCAN": {"vacuum_step_hafnia_less_silica_eV": -1.301, "slab_gap_eV": 4.013, "highest_filled_state_shares": {"Si": 0.01, "O": 0.93, "Hf": 0.04, "Ca": 0.02, "Na": 0.0}, "lowest_empty_state_shares": {"Si": 0.0, "O": 0.39, "Hf": 0.61, "Ca": 0.0, "Na": 0.0}, "threshold_shift_V": -0.781, "largest_force_left_eV_per_angstrom": 0.084, "dopants": {"Ca": {"effective_coordination_number": 4.8, "oxygen_bond_angstrom": 2.332, "share_of_its_oxygens_on_Si": 0.48, "share_of_its_oxygens_on_Hf": 0.72}, "Na": {"effective_coordination_number": 4.25, "oxygen_bond_angstrom": 2.407, "share_of_its_oxygens_on_Si": 1.0, "share_of_its_oxygens_on_Hf": 0.56}}, "Si_O_Si_bridges": 41, "oxygens_on_one_Si": 15, "O_O_bonds": 0}, "structure_from_the_learned_potentials": {"cell_angstrom": [10.5, 10.5, 28.0], "elements": "Si Si Si O O Si O Si O O O O O Si O Si O Si O O O Si O O Si O O O O O Si Si Si O Si Si O Si O O O O Si O Si O O O O O Si Si O O O Si Si O O O Si O O Si O O O O O O O O Hf O O O Hf O O O O O O O O O O O Hf Hf O O O O Hf O Hf Hf Hf Hf Hf O O O O Hf O Hf O Hf Hf O O O O Hf O O Hf O Hf Hf Hf O O Hf Hf O Hf Hf O O O O Hf O O O O O O O O O O Ca Ca O Ca O Ca O O Ca O O Na Na Ca", "tags": "100000100111101010100010000011111100110000011010001111111110111101101000122212212212222111111221112121211212122211211122211221112212212111221221111111111111111", "positions_angstrom": [[5.616, 6.514, 15.442], [4.351, 6.326, 8.598], [2.448, 8.462, 7.75], [2.838, 4.144, 5.91], [7.627, 9.33, 5.052], [5.653, 1.527, 7.499], [4.878, 0.99, 8.805], [7.677, 0.293, 5.746], [6.146, 0.677, 6.18], [2.6, 4.066, 13.346], [0.372, 0.216, 13.916], [3.925, 6.487, 10.144], [1.147, 2.124, 12.313], [7.079, 5.138, 5.852], [4.795, 7.889, 15.631], [1.261, 4.443, 6.159], [2.476, 4.095, 10.06], [0.442, 7.311, 6.1], [3.175, 0.184, 10.605], [1.574, 8.473, 6.366], [0.241, 3.421, 5.358], [9.214, 2.897, 5.675], [9.552, 7.508, 15.343], [8.537, 1.519, 5.016], [8.112, 7.9, 5.682], [5.745, 7.101, 8.44], [7.882, 7.853, 7.303], [10.353, 6.924, 7.551], [8.683, 4.76, 11.09], [10.27, 10.374, 11.448], [0.051, 7.55, 9.049], [9.147, 10.124, 10.281], [8.572, 6.307, 14.83], [0.064, 6.268, 10.054], [7.291, 6.694, 8.292], [4.309, 4.074, 6.588], [5.818, 8.89, 12.531], [7.375, 9.068, 12.3], [3.362, 9.729, 8.098], [4.557, 2.524, 6.9], [8.149, 4.062, 5.29], [8.451, 0.153, 7.164], [8.473, 1.536, 8.033], [9.564, 8.788, 9.47], [3.292, 0.596, 9.084], [7.405, 5.312, 7.444], [1.49, 8.289, 9.064], [3.285, 7.091, 7.664], [7.002, 2.208, 8.102], [9.685, 7.836, 5.248], [10.422, 1.046, 12.616], [1.123, 3.592, 13.08], [7.838, 6.614, 9.785], [6.488, 5.938, 12.049], [0.662, 4.761, 11.994], [10.233, 4.779, 10.647], [1.506, 3.373, 9.012], [9.033, 1.044, 9.465], [0.031, 3.431, 9.804], [4.376, 4.826, 8.023], [5.775, 4.757, 12.924], [8.139, 9.598, 13.616], [8.382, 7.741, 11.936], [7.94, 6.229, 11.438], [0.984, 4.418, 7.779], [2.188, 1.864, 8.688], [4.631, 4.269, 11.937], [9.368, 2.627, 7.272], [7.683, 10.015, 10.967], [7.318, 6.586, 5.118], [1.026, 5.926, 5.522], [5.529, 4.662, 5.662], [1.28, 9.872, 18.867], [3.793, 6.315, 21.162], [6.281, 1.069, 22.921], [3.794, 9.815, 21.164], [6.264, 2.787, 18.86], [6.323, 6.316, 20.964], [1.076, 6.311, 20.985], [2.399, 4.445, 18.834], [6.28, 4.567, 22.918], [3.481, 1.062, 22.982], [7.494, 1.188, 18.874], [8.72, 8.063, 22.984], [1.035, 4.562, 22.941], [6.28, 8.072, 22.914], [9.05, 2.808, 21.17], [0.173, 3.453, 14.364], [3.87, 8.244, 17.506], [2.921, 5.379, 11.623], [8.21, 6.65, 18.111], [10.421, 4.582, 19.403], [5.634, 5.817, 16.918], [6.322, 9.822, 20.96], [2.332, 6.313, 22.565], [7.611, 4.231, 18.536], [1.593, 6.294, 18.86], [9.36, 4.759, 17.685], [10.168, 1.06, 21.465], [6.495, 9.961, 18.795], [7.573, 9.814, 22.549], [2.533, 8.177, 19.135], [1.077, 9.814, 20.984], [8.791, 5.705, 13.372], [8.48, 1.915, 15.532], [2.332, 2.811, 22.564], [9.098, 1.986, 12.675], [10.165, 4.56, 21.467], [8.591, 4.928, 15.735], [7.573, 6.313, 22.552], [2.332, 9.813, 22.565], [9.05, 9.811, 21.168], [10.415, 8.175, 19.27], [2.46, 1.091, 19.169], [6.325, 2.812, 20.962], [1.236, 2.788, 18.843], [10.316, 2.987, 17.365], [10.458, 1.03, 19.338], [7.573, 2.81, 22.551], [3.48, 8.063, 22.981], [4.912, 4.565, 21.445], [8.584, 3.265, 14.222], [6.432, 6.064, 18.78], [1.077, 2.807, 20.982], [3.796, 2.814, 21.166], [9.536, 8.084, 17.398], [3.799, 1.079, 17.673], [2.502, 7.117, 12.354], [4.91, 8.066, 21.443], [4.913, 1.065, 21.445], [2.411, 2.38, 16.953], [1.036, 8.064, 22.942], [8.719, 4.56, 22.982], [2.947, 6.519, 17.281], [10.166, 8.063, 21.467], [5.177, 4.551, 19.342], [5.434, 7.978, 19.003], [0.208, 6.287, 17.398], [1.037, 1.064, 22.942], [8.723, 1.059, 22.983], [2.716, 9.874, 17.196], [9.05, 6.312, 21.172], [3.479, 4.564, 22.98], [5.165, 5.427, 14.33], [5.266, 10.067, 17.209], [9.073, 0.981, 17.474], [3.866, 8.569, 11.373], [7.109, 7.051, 15.055], [0.755, 1.616, 15.621], [6.787, 3.56, 13.31], [6.625, 9.396, 15.246], [0.097, 9.811, 17.173], [7.879, 9.331, 17.445], [10.247, 8.596, 13.391], [5.128, 2.596, 17.251], [5.053, 1.005, 19.353], [7.573, 2.517, 11.092], [3.427, 2.207, 11.722], [3.692, 4.388, 16.958]]}, "structure_after_r2SCAN": {"cell_angstrom": [10.5, 10.5, 28.0], "elements": "Si Si Si O O Si O Si O O O O O Si O Si O Si O O O Si O O Si O O O O O Si Si Si O Si Si O Si O O O O Si O Si O O O O O Si Si O O O Si Si O O O Si O O Si O O O O O O O O Hf O O O Hf O O O O O O O O O O O Hf Hf O O O O Hf O Hf Hf Hf Hf Hf O O O O Hf O Hf O Hf Hf O O O O Hf O O Hf O Hf Hf Hf O O Hf Hf O Hf Hf O O O O Hf O O O O O O O O O O Ca Ca O Ca O Ca O O Ca O O Na Na Ca", "tags": "100000100111101010100010000011111100110000011010001111111110111101101000122212212212222111111221112121211212122211211122211221112212212111221221111111111111111", "positions_angstrom": [[5.582, 6.273, 15.336], [4.351, 6.326, 8.598], [2.448, 8.462, 7.75], [2.838, 4.144, 5.91], [7.627, 9.33, 5.052], [5.653, 1.527, 7.499], [4.892, 0.98, 8.806], [7.677, 0.293, 5.746], [6.146, 0.677, 6.18], [2.588, 4.038, 13.332], [0.48, 0.138, 13.767], [3.925, 6.487, 10.145], [1.195, 2.099, 12.205], [7.079, 5.138, 5.852], [4.715, 7.617, 15.504], [1.261, 4.443, 6.159], [2.469, 4.116, 10.023], [0.442, 7.311, 6.1], [3.222, 0.147, 10.612], [1.574, 8.473, 6.366], [0.241, 3.421, 5.358], [9.214, 2.897, 5.675], [9.547, 7.247, 15.21], [8.537, 1.519, 5.016], [8.112, 7.9, 5.682], [5.745, 7.101, 8.44], [7.882, 7.853, 7.303], [10.353, 6.924, 7.551], [8.688, 4.677, 10.964], [10.356, 10.305, 11.324], [0.052, 7.536, 9.042], [9.152, 10.081, 10.247], [8.526, 6.098, 14.695], [0.091, 6.247, 10.039], [7.291, 6.694, 8.292], [4.309, 4.074, 6.588], [5.896, 8.848, 12.633], [7.459, 8.988, 12.33], [3.362, 9.729, 8.098], [4.557, 2.524, 6.9], [8.149, 4.062, 5.29], [8.451, 0.153, 7.164], [8.473, 1.536, 8.033], [9.533, 8.754, 9.417], [3.314, 0.575, 9.092], [7.405, 5.312, 7.444], [1.484, 8.291, 9.058], [3.285, 7.091, 7.664], [7.002, 2.208, 8.102], [9.685, 7.836, 5.248], [10.51, 0.973, 12.477], [1.127, 3.547, 13.012], [7.839, 6.597, 9.788], [6.468, 5.828, 11.97], [0.658, 4.73, 11.947], [10.246, 4.739, 10.581], [1.523, 3.353, 8.991], [8.999, 1.022, 9.466], [0.057, 3.371, 9.773], [4.376, 4.826, 8.023], [5.771, 4.601, 12.788], [8.229, 9.487, 13.651], [8.408, 7.646, 11.956], [7.963, 6.125, 11.448], [0.984, 4.418, 7.779], [2.215, 1.845, 8.701], [4.592, 4.179, 11.813], [9.368, 2.627, 7.272], [7.725, 9.944, 11.002], [7.318, 6.586, 5.118], [1.026, 5.926, 5.522], [5.529, 4.662, 5.662], [1.217, 9.547, 18.733], [3.737, 5.975, 21.03], [6.224, 0.729, 22.789], [3.737, 9.475, 21.032], [6.2, 2.46, 18.723], [6.266, 5.976, 20.832], [1.019, 5.971, 20.853], [2.33, 4.126, 18.717], [6.223, 4.227, 22.787], [3.424, 0.721, 22.85], [7.426, 0.869, 18.694], [8.664, 7.723, 22.853], [0.978, 4.222, 22.81], [6.224, 7.732, 22.782], [8.993, 2.468, 21.038], [0.128, 3.358, 14.251], [3.808, 7.91, 17.401], [2.909, 5.368, 11.606], [8.16, 6.326, 18.013], [10.341, 4.263, 19.27], [5.582, 5.556, 16.8], [6.266, 9.482, 20.828], [2.276, 5.972, 22.433], [7.532, 3.904, 18.352], [1.521, 5.977, 18.731], [9.296, 4.446, 17.546], [10.111, 0.72, 21.333], [6.431, 9.642, 18.658], [7.517, 9.473, 22.417], [2.477, 7.847, 19.019], [1.02, 9.473, 20.852], [8.703, 5.544, 13.209], [8.505, 1.72, 15.382], [2.275, 2.471, 22.432], [9.15, 1.859, 12.53], [10.108, 4.22, 21.335], [8.544, 4.706, 15.576], [7.516, 5.973, 22.42], [2.275, 9.472, 22.433], [8.993, 9.471, 21.036], [10.36, 7.836, 19.142], [2.398, 0.774, 19.05], [6.268, 2.471, 20.83], [1.176, 2.469, 18.723], [10.257, 2.678, 17.252], [10.39, 0.692, 19.197], [7.516, 2.47, 22.419], [3.424, 7.722, 22.849], [4.855, 4.225, 21.314], [8.548, 3.066, 14.081], [6.382, 5.737, 18.664], [1.021, 2.467, 20.851], [3.739, 2.474, 21.034], [9.472, 7.763, 17.276], [3.731, 0.754, 17.551], [2.537, 7.099, 12.359], [4.854, 7.726, 21.311], [4.856, 0.725, 21.313], [2.356, 2.083, 16.844], [0.98, 7.724, 22.81], [8.662, 4.22, 22.851], [2.886, 6.193, 17.168], [10.109, 7.723, 21.335], [5.116, 4.221, 19.203], [5.369, 7.653, 18.885], [0.149, 5.963, 17.26], [0.98, 0.724, 22.81], [8.666, 0.719, 22.852], [2.662, 9.543, 17.093], [8.994, 5.972, 21.041], [3.423, 4.224, 22.848], [5.163, 5.19, 14.218], [5.212, 9.762, 17.074], [9.019, 0.648, 17.313], [3.929, 8.538, 11.404], [7.071, 6.84, 14.966], [0.684, 1.513, 15.489], [6.769, 3.374, 13.123], [6.485, 9.185, 15.076], [0.044, 9.467, 17.041], [7.819, 8.999, 17.346], [10.321, 8.506, 13.409], [5.07, 2.263, 17.113], [4.986, 0.681, 19.223], [7.603, 2.482, 10.961], [3.456, 2.201, 11.628], [3.646, 4.078, 16.849]]}, "run_times": ["melt and quench of 2 cells with the learned potential PET-MAD, 64 runs (159 atoms): 2,047 to 5,089 s each on 4 vCPUs (AMD EPYC, Intel Xeon).", "r²SCAN relaxation, 128 runs (159 atoms): 94 to 1,174 s each on 16 vCPUs (AMD EPYC, Intel Xeon).", "HSE06 single point, 4 runs (159 atoms): 416 to 817 s each on 16 vCPUs (AMD EPYC, Intel Xeon)."]}